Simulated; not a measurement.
{"material": "amorphous B₆₅Si₂₄Al₁₁ oxide", "family": "silicate glasses and oxynitrides", "design": {"base": "B", "second": "Al", "second_percent": 11, "third": "Si", "third_percent": 24, "fourth": null, "fourth_percent": 0, "nitrogen": 0}, "nominal_atomic_percent": {"Al": 4.2, "B": 24.81, "O": 61.83, "Si": 9.16}, "method": "One cell of this glass, which learned potentials quenched from the melt and DFT then relaxed. One cell's values scatter about the glass's. Springs kept the hot anions from pairing. So fast a quench leaves more disorder than a real glass has, and the composition may really crystallise or unmix. VASP then calculated the cells in r²SCAN+rVV10 at one k-point, without spin. A cell counts as relaxed if no force is over 0.15 eV/Å. A learned potential proposes how the ions follow a strain or a field, and directions in which it slides are pinned. That can leave one cell's modulus a fifth too high. The moduli are Voigt's averages, an upper bound. Neighbours are counted within 1.32 times the cation's usual distance to its three nearest anions, and their means are over the cations. The mean bond length averages each kind of bond's median. The formation energy is from the elements' crystals and molecules, whose runs had their own cutoff and k-meshes, with no correction. The electrons' responses are plain r²SCAN's. The spectrum is of independent electrons on a finer mesh, with the empty bands raised by HSE06's shift. Tauc's line is fitted where α is 30,000 to 200,000 per cm, and no gap is given where it ends well below the cells' lowest transitions. The index is at 633 nm, from ε∞ in a finite field, with that spectrum's dispersion.", "check_against_measurements": {"summary": "Against measurements on dense films and bulk glasses of oxides and oxynitrides, this method's mean error, and its root-mean-square error in a change, were: density 1% low and 5% (45 cases); Young's modulus 18% low and 21% (29 cases); index 1% high and 3% (34 cases); dielectric constant κ 3% low and 37% (76 cases); Tauc gap 13% low and 23% (31 cases, and 1 with no value). Over amorphous materials of all sorts, they were 1% high and 2% for 50 bond lengths, and 1% high and 13% for 53 coordination numbers. No formation energy or thermal conductivity was compared.", "properties": {"density": {"bar": "met", "least_change_taken_as_resolved": "12%"}, "Young's modulus": {"bar": "missed, with an error in a change of 21% (23% among films), against a bar of 11% and 64% for predicting no change", "least_change_taken_as_resolved": "26%"}, "refractive index": {"bar": "missed, with an error in a change of 4.1% among films, against a bar of 3.5% and 19% for predicting no change", "least_change_taken_as_resolved": "7%"}, "dielectric constant κ": {"bar": "missed, with an error in a change of 37% (45% among films), against a bar of 15% and 90% for predicting no change", "least_change_taken_as_resolved": "57%"}, "Tauc gap": {"bar": "missed, with an error in a change of 23%, against a bar of 9% and 39% for predicting no change", "least_change_taken_as_resolved": "26%"}, "mean bond length": {"bar": "missed, with an error in a change of 2.7% among films, against a bar of 2% and 22% for predicting no change", "least_change_taken_as_resolved": "4%"}, "mean coordination number": {"bar": "missed, with an error in a change of 13% (15% among films), against a bar of 10% and 69% for predicting no change", "least_change_taken_as_resolved": "17%"}}}, "atoms_in_the_cell": {"Al": 4, "B": 24, "O": 60, "Si": 9}, "density_g_per_cm3": 1.928, "youngs_modulus_gpa": 38.096, "mean_coordination": 3.432, "mean_bond_length_angstrom": 1.487, "formation_energy_ev_per_atom": -2.702, "static_dielectric_constant": 3.601, "refractive_index": 1.45, "tauc_gap_ev": 7.835, "bulk_modulus_gpa": 26.844, "shear_modulus_gpa": 15.076, "electronic_dielectric_constant": 2.081, "hse06_gap_between_levels_at_gamma_ev": 6.91, "failures": [], "structure_from_the_learned_potential": {"cubic_cell_side_angstrom": 11.036, "positions_angstrom": {"Al": [[10.76, 9.461, 1.698], [3.733, 9.537, 0.725], [5.002, 0.887, 9.803], [4.206, 8.99, 5.13]], "B": [[7.848, 7.698, 7.17], [2.018, 6.113, 8.893], [3.695, 0.642, 5.926], [5.738, 2.091, 1.322], [0.499, 0.215, 10.685], [1.684, 1.925, 5.353], [2.225, 3.787, 3.629], [7.067, 0.292, 8.984], [8.786, 6.081, 8.928], [2.318, 9.232, 3.169], [6.494, 8.378, 1.234], [8.885, 4.492, 7.06], [10.926, 3.427, 6.108], [6.571, 9.384, 3.698], [8.767, 5.232, 2.516], [2.779, 0.906, 10.09], [6.472, 6.153, 2.093], [1.384, 5.365, 6.721], [6.463, 4.758, 6.79], [8.193, 10.098, 1.994], [5.552, 7.102, 6.703], [6.43, 10.665, 0.362], [0.459, 8.194, 4.19], [3.168, 6.866, 6.965]], "O": [[3.571, 1.819, 9.497], [5.554, 8.644, 4.105], [0.705, 10.438, 0.689], [5.583, 9.549, 0.898], [8.444, 4.086, 3.171], [4.255, 7.627, 6.414], [6.981, 10.526, 4.288], [10.551, 9.946, 7.676], [5.541, 5.776, 6.9], [3.024, 6.896, 8.308], [7.167, 1.207, 6.166], [0.298, 6.872, 3.991], [5.645, 0.97, 0.493], [1.462, 1.076, 10.244], [1.506, 6.454, 1.708], [3.547, 10.781, 10.474], [6.309, 2.998, 4.501], [3.034, 9.902, 2.282], [9.254, 4.956, 8.29], [3.707, 5.344, 0.779], [7.841, 6.179, 2.184], [7.467, 8.155, 0.262], [6.866, 2.287, 2.021], [4.672, 2.933, 1.293], [6.281, 1.333, 8.674], [8.487, 1.633, 3.957], [1.212, 5.377, 8.07], [5.803, 5.003, 2.39], [9.329, 8.865, 9.659], [2.28, 2.648, 4.366], [0.442, 2.218, 5.873], [6.571, 7.968, 6.685], [6.402, 10.499, 9.947], [10.359, 0.262, 9.978], [9.29, 10.696, 5.532], [2.327, 0.823, 5.825], [6.008, 3.519, 7.032], [10.079, 8.054, 0.976], [9.41, 10.21, 2.501], [2.363, 6.168, 6.138], [7.918, 6.929, 8.276], [4.493, 1.749, 5.976], [8.897, 8.247, 6.524], [2.727, 8.648, 4.311], [0.649, 4.567, 5.946], [5.799, 7.257, 1.693], [0.876, 9.016, 3.052], [9.127, 6.339, 10.207], [1.046, 4.378, 3.301], [10.06, 5.48, 2.185], [3.214, 7.956, 0.32], [0.094, 8.823, 5.327], [8.272, 11.001, 8.473], [7.281, 9.061, 2.509], [3.414, 4.291, 3.191], [7.761, 5.0, 6.438], [9.61, 3.527, 6.436], [4.216, 10.445, 6.007], [7.694, 10.8, 0.957], [1.815, 6.06, 10.202]], "Si": [[9.972, 9.442, 6.26], [8.988, 7.843, 10.871], [0.485, 5.797, 2.759], [9.634, 10.28, 8.986], [5.995, 2.302, 5.96], [8.035, 0.489, 5.005], [2.607, 6.51, 0.515], [7.507, 2.81, 3.418], [4.373, 4.417, 1.91]]}}, "structure_relaxed_by_dft": {"cubic_cell_side_angstrom": 11.081, "positions_angstrom": {"Al": [[10.785, 9.466, 1.715], [3.755, 9.561, 0.753], [4.999, 0.822, 9.861], [4.213, 9.061, 5.158]], "B": [[7.88, 7.723, 7.154], [2.051, 6.173, 8.917], [3.737, 0.685, 5.999], [5.751, 2.092, 1.333], [0.471, 0.177, 10.71], [1.708, 1.975, 5.415], [2.255, 3.803, 3.65], [7.05, 0.215, 8.996], [8.826, 6.145, 8.945], [2.312, 9.295, 3.184], [6.525, 8.413, 1.273], [8.938, 4.588, 7.035], [10.979, 3.489, 6.112], [6.588, 9.432, 3.723], [8.797, 5.233, 2.544], [2.782, 0.878, 10.149], [6.502, 6.171, 2.11], [1.393, 5.438, 6.737], [6.522, 4.803, 6.775], [8.222, 10.126, 2.018], [5.568, 7.118, 6.659], [6.45, 10.7, 0.391], [0.464, 8.227, 4.201], [3.193, 6.923, 6.973]], "O": [[3.583, 1.788, 9.562], [5.555, 8.713, 4.128], [0.643, 10.432, 0.665], [5.601, 9.586, 0.935], [8.448, 4.078, 3.171], [4.276, 7.679, 6.412], [7.017, 10.575, 4.301], [10.546, 9.944, 7.697], [5.543, 5.78, 6.805], [3.079, 6.927, 8.323], [7.237, 1.197, 6.206], [0.324, 6.904, 3.997], [5.673, 0.969, 0.497], [1.461, 1.026, 10.293], [1.494, 6.452, 1.693], [3.562, 10.795, 10.543], [6.368, 3.014, 4.581], [3.021, 9.959, 2.281], [9.303, 5.036, 8.276], [3.718, 5.364, 0.776], [7.875, 6.188, 2.203], [7.489, 8.184, 0.285], [6.838, 2.25, 2.102], [4.709, 2.96, 1.247], [6.217, 1.21, 8.636], [8.523, 1.63, 3.981], [1.215, 5.471, 8.088], [5.822, 5.018, 2.381], [9.38, 8.899, 9.744], [2.315, 2.681, 4.417], [0.45, 2.269, 5.902], [6.598, 7.969, 6.673], [6.413, 10.516, 10.021], [10.39, 0.254, 9.974], [9.331, 10.72, 5.536], [2.367, 0.896, 5.926], [6.161, 3.546, 7.1], [10.096, 8.05, 1.015], [9.441, 10.22, 2.521], [2.367, 6.247, 6.146], [7.976, 7.017, 8.299], [4.558, 1.781, 6.074], [8.921, 8.259, 6.48], [2.729, 8.736, 4.337], [0.678, 4.615, 5.972], [5.83, 7.287, 1.734], [0.869, 9.054, 3.061], [9.133, 6.372, 10.242], [1.082, 4.417, 3.344], [10.1, 5.479, 2.249], [3.234, 7.98, 0.366], [0.096, 8.85, 5.341], [8.265, 10.975, 8.507], [7.303, 9.091, 2.534], [3.445, 4.275, 3.173], [7.806, 5.113, 6.428], [9.652, 3.626, 6.392], [4.232, 10.516, 6.033], [7.717, 10.837, 0.986], [1.85, 6.116, 10.228]], "Si": [[10.001, 9.456, 6.261], [9.011, 7.862, 10.94], [0.492, 5.814, 2.775], [9.648, 10.293, 9.018], [6.07, 2.31, 6.048], [8.078, 0.48, 5.025], [2.615, 6.531, 0.519], [7.527, 2.804, 3.46], [4.394, 4.429, 1.893]]}}, "run_times": ["melt and quench on the learned potential PET-MAD-S 1.6 (with VASP's single points, to correct its pressure), 6 runs (97 to 102 atoms): 4,112 to 6,960 s each on 4 vCPUs (AMD EPYC, Intel Xeon).", "r²SCAN+rVV10 relaxation in VASP, 6 runs (97 to 102 atoms): 311 to 731 s each on 16 vCPUs (AMD EPYC, Intel Xeon).", "r²SCAN response to a field in VASP, 4 runs (97 atoms): 1,112 to 1,665 s each on 16 vCPUs (AMD EPYC, Intel Xeon).", "r²SCAN response to a field in VASP (again, by damped steps, as the Born charges had missed their sum rule), 4 runs (97 atoms): 1,707 to 2,122 s each on 16 vCPUs (AMD EPYC).", "r²SCAN+rVV10 force constants in VASP, 4 runs (97 atoms): 498 to 729 s each on 16 vCPUs (AMD EPYC, Intel Xeon).", "r²SCAN+rVV10 elastic constants in VASP, 5 runs (97 atoms): 807 to 1,381 s each on 16 vCPUs (AMD EPYC, Intel Xeon).", "HSE06 levels in VASP, 4 runs (97 atoms): 94 to 146 s each on 16 vCPUs (AMD EPYC, Intel Xeon).", "r²SCAN optical spectrum in VASP, 4 runs (97 atoms): 239 to 523 s each on 16 vCPUs (AMD EPYC, Intel Xeon).", "r²SCAN+rVV10 elastic constants in VASP, with no result: 906 s on 16 vCPUs (AMD EPYC)."]}